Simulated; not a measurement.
{"formula": "Rb2TcI4Cl2", "space_group": "C2/m", "property": "orbital make-up of the electronic states", "method": {"name": "r²SCAN+rVV10, with Löwdin's projections of the states", "program": "our DFT code", "known_error": "In our tests on 61 crystals, our DFT code and VASP agreed within 0.05 eV on a centre and 1 point on a share nine times in ten, but another choice of orbitals often changes a share by 10 to 60% of itself, and typically moves a centre by 0.1 eV, or by 0.3 for an early metal's d and 0.7 for a metal's p."}, "notes": ["Our DFT code projects the states on free atoms' orbitals, made orthogonal by Löwdin's method, and our own script averages over energy, so counts and shares are approximate.", "A shell's centre is the mean energy of the middle 80% of its filled states, over all its element's atoms, and its marks are the means around their 10% and 90% points. Its count includes its share of the bonds, so a formally empty shell has one too.", "Energies are from the valence-band top, and states are counted down to −12 eV, or −17 for Rb 4p, I 5p and Cl 3p. A shell may have gaps between its marks, so its centre is a mean and needn't be a level. Weight in a distant band can pull a mark far out, and the centre too.", "The shares of the highest filled and the lowest empty state are means over any states that are degenerate with them. Those within 0.3 eV can differ, since a flatter band nearby can outweigh that state.", "The rest of the states lies in shells that aren't named, such as most elements' outer s, or in no orbital, as between the atoms. Most metals' empty p shells aren't projected on, so their neighbours' counts and shares take in part of that weight.", "These states are calculated without spin–orbit coupling, which would split I 5p and Rb 4p.", "The remaining notes are on the crystal's structure and ground state.", "Without a U, the gap in r²SCAN+rVV10 of a compound with moments on an open d shell can be several times too narrow.", "r²SCAN+rVV10 can choose the wrong magnetic order, or give one to a crystal that really has none."], "values": {"filled_shells": {"Rb 4p": {"electrons_per_atom": 6.0, "centre_eV": -10.08, "lower_mark_eV": -10.1, "upper_mark_eV": -10.0}, "Tc 4d": {"electrons_per_atom": 5.4, "centre_eV": -3.03, "lower_mark_eV": -4.4, "upper_mark_eV": -0.9}, "I 5p": {"electrons_per_atom": 5.4, "centre_eV": -1.63, "lower_mark_eV": -3.5, "upper_mark_eV": -0.5}, "Cl 3p": {"electrons_per_atom": 5.5, "centre_eV": -2.78, "lower_mark_eV": -4.5, "upper_mark_eV": -1.0}}, "shares_within_0.3_eV_of_the_valence_band_top_percent": {"I 5p": 98, "the rest": 1}, "shares_within_0.3_eV_of_the_conduction_band_bottom_percent": {"Tc 4d": 78, "I 5p": 12, "Cl 3p": 7, "the rest": 3}, "shares_of_the_highest_filled_state_percent": {"I 5p": 99}, "shares_of_the_lowest_empty_state_percent": {"Tc 4d": 80, "I 5p": 15, "Cl 3p": 1, "the rest": 5}}, "structure": {"cell": {"a": 12.942, "b": 7.867, "c": 8.001, "beta": 128.56}, "sites": [["Rb", "4i", 0.2483, 0, 0.789], ["Tc", "2a", 0, 0, 0], ["I", "8j", 0.0281, 0.2456, 0.2699], ["Cl", "4i", 0.2308, 0, 0.19]], "relaxed_in": "r²SCAN+rVV10", "starting_structure": "a calculated one from the Alexandria database"}, "ground_state": {"method": "r²SCAN+rVV10", "program": "our DFT code", "energy_above_hull_meV_per_atom": 12, "magnetic_order": "antiferromagnetic"}, "notes_on_the_results": {"notes": ["The highest energy at which Rb 4p holds most of the states is −9.96 eV, and the next band begins 5.05 eV above that."]}, "run_times": {"this_property": ["Our DFT code, r²SCAN+rVV10 single point with density of states (18 atoms, 48 k-points, 320-point k-mesh for the density of states, spin-polarised): 2.2 min on 16 vCPUs (AMD EPYC)."]}}